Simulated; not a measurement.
{"step": "cyclo[C(C(C)(CH3))CHCHC(CO)CHCH]* → cyclo[C(C(C)(CH2))CHCHC(CO)CHCH]* + H*", "face": "Ru(10-11)", "about": "Part of a network of reactions for the thermal atomic layer deposition of Ru on itself. The slab was cut from the crystal at rev-vdW-DF2's lattice (a = 2.711, c = 4.276 Å), and is 6.5 Å thick, with its lowest 50% of atoms held. In rev-vdW-DF2 its surface energy is 10% above that of the lowest face that was tried, (0001). In rev-vdW-DF2's tests of this slab with Cl, CO and an adatom, a finer k-mesh than the energies' moved an energy of adsorption by up to 0.02 eV (1.0%), a wider cell (where the site was the same) by 0.008 eV (0.4%), and more held layers by 0.09 eV (4.8%), where the percentages are of those energies' mean size.", "method": "Plane-wave PAW DFT in our DFT code. rev-vdW-DF2 made the structures and vibrations, from starts that learned potentials proposed, and r²SCAN+rVV10, optB88-vdW and RPBE are single points on those structures. optB88-vdW is close kin to rev-vdW-DF2, so their agreement shows little, and RPBE has no dispersion, so it binds large fragments too weakly. A star marks what is adsorbed. Each fragment is alone in its cell on a clean face, where a film that grows is crowded and rough. Energies are electronic, with no zero-point energy unless they say so. The slab is Ru96, with its lowest 48 atoms held, in a cell of 1.59 nm² by 22.5 Å, with a dipole correction. Its k-mesh is 2×2 shifted for structures and 2×2 shifted for energies, which are extrapolated from a Gaussian smearing of 0.2 eV. Each energy had a search for lower electronic states. rev-vdW-DF2's also tested for a magnet, and the other methods have spin only where it found one. Wavenumbers are with the slab held still, so by the reduced mass the stretch of a bond to one of its atoms is too low, by up to about half where that atom is much the lighter. Reactants and products are each at their lowest found, and apart, from runs that aren't among those timed here. Atoms count as bonded within 1.22 times the sum of their covalent radii plus 0.1 Å, and hollows of different stacking aren't told apart.", "search": "The learned potential PET-MAD began 18 scans and 40 guesses with the bonds half made, and refined the lowest, which it also tried at 24 other places. Another learned potential climbed from 32 copies of the lowest tops. DFT tried 2 of the lowest paths, and a lower one may exist. Moves between sites and conformers are taken to be faster than the step. One calculator jumped between all these structures, which is the likely cause of any warning on its trajectory's energy.", "known_errors": ["Against 15 barriers of small molecules on Ru, Rh, Ir and NiAl, derived from measurements (three are those of functionals that match molecular beams, one of them RPBE), the mean absolute error was 0.41 eV (46% of the mean size) in rev-vdW-DF2, 0.50 (55%) in r²SCAN+rVV10, 0.35 (39%) in optB88-vdW and 0.16 (18%) in RPBE. On average rev-vdW-DF2 put the 7 from the gas 0.56 eV (77%) too low, the 5 splittings on the surface 0.29 eV (31%) too low and the 3 recombinations 0.28 eV (22%) too high. In rev-vdW-DF2, 29 differences between them of over 0.2 eV (0.87 on average) were 58% off, and 86% had the right sign. So rev-vdW-DF2 missed our pass mark (0.2 eV and 25%, with differences under 50% off and 85% right in sign). RPBE met it. Trends between faces are barely tested. No measured case had a halogen, a precursor or a large ligand, or was on Mo or a silicide.", "A random 162 steps were searched again on PET-MAD alone, about three times as hard and from another seed. In rev-vdW-DF2 its top was over 0.1 eV lower (about 14% of a typical barrier) in 24, and that much higher in 11. Only 10 of the lower ones were converged saddles that lead to the products, and those were at most 0.5 eV lower.", "As a test of the program alone, VASP made r²SCAN+rVV10 single points on the same structures for 1099 steps of smaller fragments without spin. Its barriers differed from our DFT code's by a mean 0.004 eV (0.6% of their mean size), and by at most 0.03."], "outcome": "The top is a saddle that was converged on DFT's forces, with a negative curvature along its mode. DFT relaxations from its two sides gave the structures before and after it. Those could stop at 0.05 eV/Å, so either may be a shelf and no true minimum.", "top_above_the_reactants_eV": {"rev-vdW-DF2": 0.68, "r²SCAN+rVV10": 0.65, "optB88-vdW": 0.85, "RPBE": 0.94, "range": "0.29 eV, 37% of their mean size (0.20 eV without RPBE)"}, "reaction_energy_eV": {"rev-vdW-DF2": -0.33, "r²SCAN+rVV10": -0.49, "optB88-vdW": -0.16, "RPBE": -0.06, "range": "0.43 eV, 165% of their mean size (0.33 eV without RPBE)", "signs": "agree"}, "rates": {"about": "By transition-state theory, at kT/h over the highest in free energy of the top and the two sides, with no tunnelling, diffusion or count of equivalent paths. Where two fragments meet, a constant is per site, and is to be multiplied by both coverages. The adsorbate's atoms vibrate harmonically on a rigid slab, with imaginary modes and those under 50 cm⁻¹ raised to that, which understates the entropy of what is loosely bound.", "°C": [200, 300, 400], "forward": {"rev-vdW-DF2_zero_point_change_to_the_top_eV": -0.16, "rev-vdW-DF2_prefactor_over_the_top_at_300_°C_per_s": "4.9e+12", "log10_rate_constant_per_s": {"rev-vdW-DF2": [7.2, 8.2, 8.9], "r²SCAN+rVV10": [7.4, 8.4, 9.1], "optB88-vdW": [5.4, 6.7, 7.6], "RPBE": [4.4, 5.9, 6.9], "range": [3.0, 2.5, 2.2], "range_without_RPBE": [2.0, 1.7, 1.5]}}, "backward": {"rev-vdW-DF2_zero_point_change_to_the_top_eV": -0.03, "rev-vdW-DF2_prefactor_over_the_top_at_300_°C_per_s": "1.5e+13", "log10_rate_constant_per_s": {"rev-vdW-DF2": [2.7, 4.6, 5.9], "r²SCAN+rVV10": [1.3, 3.4, 4.9], "optB88-vdW": [2.7, 4.6, 5.9], "RPBE": [2.7, 4.6, 5.9], "range": [1.4, 1.2, 1.0], "range_without_RPBE": [1.4, 1.2, 1.0]}}}, "in_rev-vdW-DF2": {"apart": {"cyclo[C(C(C)(CH3))CHCHC(CO)CHCH]*": "C to 3 Ru; C to 1 Ru (×6); C to 2 Ru; O to 2 Ru", "cyclo[C(C(C)(CH2))CHCHC(CO)CHCH]*": "C to 4 Ru; C to 2 Ru (×2); C to 1 Ru (×7); O to 2 Ru", "H*": "H to 3 Ru"}, "along_the_path": {"before": {"eV_against_the_top_on_the_structures_mesh": -0.43, "parting_C3–H6_Å": 1.1, "bonded": "C to 4 Ru; C to 1 Ru (×7); C to 2 Ru; O to 2 Ru"}, "top": {"eV_against_the_top_on_the_structures_mesh": 0.0, "parting_C3–H6_Å": 1.44, "bonded": "C to 4 Ru; C to 1 Ru (×8); H to 1 Ru; C to 2 Ru; O to 2 Ru"}, "after": {"eV_against_the_top_on_the_structures_mesh": -0.55, "parting_C3–H6_Å": 2.39, "bonded": "C to 4 Ru; C to 1 Ru (×8); H to 3 Ru; C to 2 Ru; O to 2 Ru"}}, "at_the_top": {"bonds_to_the_slab_Å": {"C1–Ru(s)": [2.08, 2.11, 2.19, 2.2], "C2–Ru(s)": [2.2], "C3–Ru(s)": [2.3], "H6–Ru(s)": [1.76], "C7–Ru(s)": [2.17], "C8–Ru(s)": [2.31], "C10–Ru(s)": [2.39], "C12–Ru(s)": [2.15], "C13–Ru(s)": [2.04, 2.22], "O14–Ru(s)": [2.1, 2.17], "C15–Ru(s)": [2.21], "C17–Ru(s)": [2.33]}, "own_bonds_Å": {"C1–C2": 1.45, "C2–C3": 1.46, "C2–C7": 1.48, "C7–C8": 1.47, "C8–C10": 1.44, "C10–C12": 1.45, "C12–C13": 1.46, "C13–O14": 1.36, "C12–C15": 1.47, "C7–C17": 1.44, "C15–C17": 1.45}, "bader_charge_e": -1.66, "bader_charges_e": {"C1": -0.55, "C2": -0.05, "C3": -0.09, "C7": -0.1, "C8": -0.1, "C10": -0.1, "C12": -0.08, "C13": 0.3, "O14": -1.02, "C15": -0.1, "C17": -0.09}, "work_function_eV": {"clean": 5.2, "with_it": 4.5}, "d_band_centre_of_the_bonded_atoms_when_clean_eV": -1.38, "largest_move_of_a_slab_atom_Å": 0.17, "wavenumbers_cm-1": "799i 152 163 204 229 258 297 309 317 359 362 386 392 426 459 478 489 508 565 570 584 612 650 694 721 750 817 831 852 905 928 978 1007 1028 1060 1078 1092 1199 1219 1234 1269 1288 1326 1360 1367 1404 1414 1585 3000 3001 3019 3029 3081 3083", "structure_Å": "C1 0.00 0.00 0.89; C2 -0.91 0.45 1.92; C3 -1.97 -0.41 2.42; H4 -1.66 -1.43 2.69; H5 -2.66 0.05 3.14; H6 -2.96 -0.84 1.47; C7 -0.90 1.93 2.07; C8 -2.17 2.67 2.02; H9 -3.05 2.25 2.52; C10 -2.05 4.10 1.95; H11 -2.94 4.70 2.15; C12 -0.77 4.76 1.86; C13 -0.74 6.10 1.28; O14 -1.82 6.91 1.49; C15 0.49 4.03 2.07; H16 1.28 4.54 2.66; C17 0.37 2.60 2.17; H18 1.24 2.02 2.49; Ru(s) 1.76 0.30 -0.24; Ru(s) 0.03 -1.74 -0.25; Ru(s) -2.07 -0.12 0.14; Ru(s) -0.24 1.99 0.01; Ru(s) -2.89 2.46 -0.17; Ru(s) -1.18 4.54 -0.24; Ru(s) 0.57 6.62 -0.19; Ru(s) -3.27 6.23 0.04; Ru(s) -1.43 8.38 0.04; Ru(s) 1.46 4.09 0.09"}}, "notes": ["Whatever has over nine atoms other than H is in a wider cell than the rest. Each energy is taken against its own cell's clean slab."], "run_times": ["a search for a fragment's poses with the learned potential PET-MAD (114 atoms): 1,123 s on 16 vCPUs (AMD EPYC).", "a search for a step's saddles with the learned potential PET-MAD (114 atoms): 1,821 s on 16 vCPUs (Intel Xeon).", "rev-vdW-DF2 search for a saddle and its ends in our DFT code, with the learned potential PET-MAD choosing the steps (114 atoms): 6,439 s on 16 vCPUs (Intel Xeon).", "rev-vdW-DF2 relaxation of a slab in our DFT code (96 atoms): 107 s on 16 vCPUs (Intel Xeon).", "rev-vdW-DF2 single point on a slab in our DFT code, with a search for lower electronic states, 3 runs (96 to 114 atoms): 80 to 923 s each on 16 vCPUs (AMD EPYC, Intel Xeon).", "r²SCAN+rVV10 single point on a slab in our DFT code, with a search for lower electronic states, 2 runs (96 to 114 atoms): 182 to 357 s each on 16 vCPUs (AMD EPYC, Intel Xeon).", "optB88-vdW single point on a slab in our DFT code, with a search for lower electronic states, 2 runs (96 to 114 atoms): 49 to 85 s each on 16 vCPUs (AMD EPYC, Intel Xeon).", "RPBE single point on a slab in our DFT code, with a search for lower electronic states, 2 runs (96 to 114 atoms): 49 to 57 s each on 16 vCPUs (AMD EPYC).", "searches for saddles and their ends with a learned potential, and not DFT (114 atoms): 31 s on one shared H100.", "rev-vdW-DF2 force constants of an adsorbate by finite differences in our DFT code, 3 runs (114 atoms): 2,041 to 3,777 s each on 16 vCPUs (AMD EPYC, Intel Xeon)."]}